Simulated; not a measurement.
{"formula": "TlV2O4(IO3)3", "space_group": "Ima2", "property": "Bader charges", "method": {"name": "r²SCAN, with Bader's analysis of the density", "program": "our DFT code", "known_error": "In our tests on over 100 crystals, our DFT code's and VASP's mean charges of an element differed by 0.01 e in the median, and by about 0.3 e at most, in perchlorates, where our DFT code's match a calculation with all the electrons."}, "notes": ["Sites are numbered by element in the order of the structure's list, and are given only where an element's atoms differ by 0.05 e or more.", "A Bader charge is not an oxidation state: in a salt it's usually smaller, and in an alloy it also counts how the atoms share the space.", "Our own script averages the atoms' charges, and gives any maximum of the density on a bond between two like atoms of a non-metal or metalloid to those atoms.", "The values leave out spin–orbit coupling.", "The remaining notes are on the crystal's structure and ground state.", "The gap in r²SCAN is typically 20 to 30% too narrow, by our tests."], "structure": {"cell": {"a": 13.827, "b": 10.338, "c": 8.085}, "sites": [["Tl", "4b", 0.25, 0.1049, 0.0097], ["V", "8c", 0.1291, 0.0168, 0.4728], ["I", "4b", 0.25, 0.7239, 0.2197], ["I", "8c", 0.0105, 0.2464, 0.2427], ["O", "4a", 0, 0, 0.5155], ["O", "4b", 0.25, 0.5173, 0.8913], ["O", "4b", 0.25, 0.6577, 0.4249], ["O", "8c", 0.0335, 0.1608, 0.9254], ["O", "8c", 0.0974, 0.6548, 0.8027], ["O", "8c", 0.1021, 0.1149, 0.2722], ["O", "8c", 0.1528, 0.1358, 0.5945], ["O", "8c", 0.1496, 0.6219, 0.1385]], "relaxed_in": "r²SCAN", "starting_structure": "a measured one from the Crystallography Open Database"}, "values": {"mean_charges_e": {"Tl": 0.89, "V": 2.34, "I": 2.73, "O": -1.06}, "charges_of_unlike_sites_e": {"O1": -1.03, "O2": -1.03, "O3": -1.12, "O4": -1.09, "O5": -1.14, "O6": -1.11, "O7": -0.82, "O8": -1.15}, "mean_basin_volumes_Å3": {"Tl": 32.0, "V": 6.5, "I": 15.2, "O": 15.0}}, "ground_state": {"method": "r²SCAN", "program": "our DFT code", "energy_above_hull_meV_per_atom": 6, "magnetic_order": "none"}, "run_times": {"this_property": ["Our DFT code, r²SCAN single point with Bader charges (38 atoms, 72 k-points): 22 s on 16 vCPUs (AMD EPYC)."]}}